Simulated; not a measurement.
{"formula": "Mg2Pt5ZnB2", "space_group": "P4/mbm", "property": "electric field gradients and quadrupole couplings", "method": {"name": "r²SCAN", "program": "dft", "known_error": "These runs use's own PAW data, which differ from the ground state's."}, "notes": ["The gradients are for atoms at rest. Vzz is the tensor's principal value of largest size. A coupling is the size of eQVzz/h, for the isotope's tabulated quadrupole moment Q (Stone, IAEA, INDC(NDS)-0833, 2021). A site's number counts its element's sites in the structure's order.", "Spin–orbit coupling is left out, which can move the gradients at and beside Pt. In our tests it moved some heavy elements' by next to nothing, and Bi's in Bi₂Se₃ by over half."], "caution": "Some of these results are doubtful; see the notes after them.", "values": {"sites": {"Mg": {"Vzz_1e21_V_per_m2": 0.69, "asymmetry": 0.25, "isotope": "25Mg", "quadrupole_coupling_size_MHz": 3.31, "highest_NQR_line_MHz": 0.982}, "Pt1": {"Vzz_1e21_V_per_m2": -13.5, "asymmetry": 0.22, "Vzz_axis": "at right angles to c"}, "Pt2": {"Vzz_1e21_V_per_m2": -10.5, "asymmetry": 0.97, "Vzz_axis": "at right angles to c"}, "Zn": {"Vzz_1e21_V_per_m2": 0.02}, "B": {"Vzz_1e21_V_per_m2": -0.55, "asymmetry": 0.44, "isotope": "11B", "quadrupole_coupling_size_MHz": 0.543, "highest_NQR_line_MHz": 0.28}}}, "structure": {"cell": {"a": 9.214, "c": 3.189}, "sites": [["Mg", "4g", 0.1746, 0.6746, 0], ["Pt", "2c", 0, 0.5, 0.5], ["Pt", "8j", 0.0739, 0.2133, 0.5], ["Zn", "2a", 0, 0, 0], ["B", "4g", 0.3729, 0.8729, 0]], "relaxed_in": "r²SCAN", "starting_structure": "a calculated one from the Alexandria database"}, "ground_state": {"method": "r²SCAN", "program": "dft", "energy_above_hull_meV_per_atom": 32, "magnetic_order": "none"}, "notes_on_the_results": {"notes": ["At Pt1, a coarser mesh of k-points changes the gradient by 7%.", "By Löwdin's projections in the DFT code, Pt1's d orbitals hold 8.98 electrons, and dxy + dx²−y² − (dxz + dyz)/2 − dz² is +0.19, with z along the axis of Vzz; Pt2's d orbitals hold 9.08 electrons, and dxy + dx²−y² − (dxz + dyz)/2 − dz² is +0.12, with z along the axis of Vzz. These counts move charge from anions to cations, so they compare only between sites with like neighbours, and to about 0.03 electron. A positive imbalance makes Vzz more positive, but uneven p orbitals, which aren't counted, often outweigh it.", "The gradient at Pt1 and Pt2 is what is left of large parts that cancel.", "At Mg, Zn and B, a coarser mesh of k-points may change the gradient by up to a quarter, or by 0.04 × 10²¹ V/m² where it is small.", "We haven't compared a gradient at Pt1 and Pt2 with measurement, so the known error doesn't cover it.", "At Zn the asymmetry comes out as 0.00, and 67Zn's coupling and highest NQR line as 0.057 and 0.017 MHz. Only Vzz is given as a value, and it shows only that the gradient is near zero, since in a metal so small a one may be mostly the k-mesh's noise.", "Where the asymmetry is near 1, Vzz's sign and axis say little."]}, "run_times": {"this_property": ["r²SCAN single point with electric field gradients (20 atoms, 700 k-points): 1.9 min on 4 vCPUs (Intel Xeon).", "r²SCAN single point with electric field gradients on a coarser k-mesh as a check (20 atoms, 324 k-points): 80 s on 4 vCPUs (Intel Xeon).", "r²SCAN single point (20 atoms, 324 k-points): 31 s on 16 vCPUs (Intel Xeon).", "Together these used 21 vCPU-minutes."]}}